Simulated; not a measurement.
{"formula": "SrIn2O4", "space_group": "Fd-3m", "property": "band gap", "method": {"name": "HSE06, without phonons or spin–orbit coupling, but for the values that name the coupling", "program": "dft", "known_error": "In our tests on 31 oxides and halides of Zn, Cd, Ga, In, Ge, Sn or Sb, HSE06's gap was nearly always narrower than the measured one, by 0.55 eV on average."}, "values": {"band_gap_eV": 3.3, "gap_type": "direct", "valence_top_at": "Γ", "conduction_bottom_at": "Γ", "least_direct_gap_eV": 3.3, "band_gap_with_spin_orbit_eV": 3.29}, "measured": ["Measured on SrIn2O4 (orthorhombic, Pnma): band gap 3.8 eV (powder, UV-vis diffuse reflectance).", "Measured on SrIn2O4 (orthorhombic, Pnma): band gap 3.67 eV (powder, diffuse reflectance).", "Measured on SrIn2O4 (tunnel structure, Pnma): band gap 3.6 eV."], "structure": {"origin_choice": 2, "cell": {"a": 9.471}, "sites": [["Sr", "8a", 0.125, 0.125, 0.125], ["In", "16d", 0.5, 0.5, 0.5], ["O", "32e", 0.2681, 0.2681, 0.2681]], "relaxed_in": "r²SCAN", "starting_structure": "a calculated one from the Alexandria database"}, "ground_state": {"method": "r²SCAN", "program": "dft", "energy_above_hull_meV_per_atom": 60, "band_gap_eV": 2.39, "magnetic_order": "none"}, "notes_on_the_results": {"notes": ["The valence bands are as high at L, to within 0.01 eV.", "The gap with spin–orbit coupling is HSE06's, less the 0.01 eV that the coupling takes from the gap in r²SCAN on this structure.", "The remaining notes are on the crystal's structure and ground state.", "The crystal lies 60 meV per atom above another structure of this formula, a measured one (COD 2002261) in space group Pnma."]}, "run_times": {"this_property": ["HSE06 single point (14 atoms, 4×4×4 k-mesh): 14 s on 16 vCPUs (AMD EPYC).", "r²SCAN+SOC single point with band energies (14 atoms, 4×4×4 k-mesh, with a search for the band edges over many further k-points): 13 s on 16 vCPUs (AMD EPYC).", "Together these used 7.2 vCPU-minutes.", "Of these, the runs added for a study of the band edges with spin–orbit coupling (methods run: r²SCAN+SOC) used 3.5 vCPU-minutes.", "A calculation may also rest on runs that weren't added for it."]}}